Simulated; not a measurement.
{"formula": "Y12MgCu6", "space_group": "Im-3", "property": "Bader charges", "method": {"name": "r²SCAN, with Bader's analysis of the density", "program": "our DFT code", "known_error": "In our tests on over 100 crystals, our DFT code's and VASP's mean charges of an element differed by 0.01 e in the median, and by about 0.3 e at most, in perchlorates, where our DFT code's match a calculation with all the electrons."}, "notes": ["A Bader charge is not an oxidation state: in a salt it's usually smaller, and in an alloy it also counts how the atoms share the space.", "Our own script averages the atoms' charges, and gives any maximum of the density on a bond between two like atoms of a non-metal or metalloid to those atoms.", "Electrons between the atoms, as in an electride, count as an atom's unless the density has a maximum there."], "caution": "Some of these results are doubtful; see the notes after them.", "values": {"mean_charges_e": {"Y": null, "Mg": -1.9, "Cu": -1.84}, "mean_basin_volumes_Å3": {"Y": 22.0, "Mg": 42.2, "Cu": 28.3}, "electrons_outside_the_atoms_per_formula_unit": null}, "structure": {"cell": {"a": 9.924}, "sites": [["Y", "24g", 0, 0.1882, 0.2993], ["Mg", "2a", 0, 0, 0], ["Cu", "12e", 0.1221, 0, 0.5]], "relaxed_in": "r²SCAN", "starting_structure": "a calculated one from the Alexandria database"}, "ground_state": {"method": "r²SCAN", "program": "our DFT code", "energy_above_hull_meV_per_atom": 17, "magnetic_order": "none"}, "notes_on_the_results": {"notes": ["The density has maxima away from the nuclei, whose 1.20 electrons per formula unit belong to no atom.", "Some are so faint that a small change of the density could remove them. Y has +1.18 e with them and about +1.08 without, so its charge is not settled.", "The basins leave out 3% of the cell, where the density is under 0.001 electrons per bohr³ or belongs to no atom."]}, "run_times": {"this_property": ["Our DFT code, r²SCAN single point with Bader charges (19 atoms, 6×6×6 k-mesh): 12 s on 16 vCPUs (AMD EPYC)."]}}